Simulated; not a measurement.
{"formula": "RbLiCeCl6", "space_group": "P-31c", "property": "refractive index and optical absorption", "method": {"name": "r²SCAN+rVV10 by independent particles, moved to HSE06's gap, without excitons, local fields, phonons or spin–orbit coupling", "program": "dft", "known_error": "In our tests on 54 crystals with direct gaps over 1.2 eV, it missed the refractive index measured below the gap by 3% on average, while Abbe numbers were about a quarter too high, and absorption near the edge was often only half the measured."}, "notes": ["r²SCAN+rVV10 misplaces the f levels of Ce, so the transitions from or to them are unreliable.", "The onsets share the error of HSE06's gap. In our three tests on gaps that end in an empty f level, HSE06 without spin–orbit coupling lay 0 to 1.1 eV above the measured optical gap.", "The remaining notes are on the crystal's structure and ground state.", "The gap of a halide in r²SCAN+rVV10 is typically 25 to 35% too narrow, by our tests."], "caution": "Some of these results are doubtful; see the notes after them.", "values": {"refractive_index_at_long_wavelengths": 1.72, "electronic_permittivity": 2.97, "refractive_index_at_589_nm": 1.79, "refractive_index_at_589_nm_by_polarisation": {"across c": 1.8, "along c": 1.76}, "birefringence_at_long_wavelengths": 0.026, "birefringence_at_589_nm": 0.035, "abbe_number": 13, "onset_of_direct_absorption_at_1_per_μm_eV": 3.47, "onset_above_band_gap_eV": 0.16, "onset_of_direct_absorption_at_10_per_μm_eV": 3.5, "direct_absorption_at_589_nm_per_μm": 0, "efficiency_of_an_ideal_solar_cell_0.5_μm_thick_by_direct_absorption_percent": 1.5}, "structure": {"cell": {"a": 6.712, "c": 14.269}, "sites": [["Rb", "2b", 0, 0, 0], ["Li", "2c", "1/3", "2/3", 0.25], ["Ce", "2d", "2/3", "1/3", 0.25], ["Cl", "12i", 0.0066, 0.3734, 0.1451]], "relaxed_in": "r²SCAN+rVV10", "starting_structure": "a calculated one from the Alexandria database"}, "ground_state": {"method": "r²SCAN+rVV10", "program": "dft", "energy_above_hull_meV_per_atom": 29, "magnetic_order": "none"}, "notes_on_the_results": {"notes": ["Every transition is moved up by 1.35 eV, which makes the least direct gap 3.31 eV, as in HSE06. That is also its band gap.", "The transition across r²SCAN+rVV10's least direct gap, at M, is forbidden or nearly so: its Kane energy 2|p|²/m is under 0.01 eV. No transition at that point up to 3.0 eV higher has a mean Kane energy of 1 eV.", "Up to 10 eV, the mean ε₂, smoothed by 0.1 eV, has peaks of 2.2 at 3.7 eV, 2.7 at 5.4 eV and 3.7 at 7.9 eV.", "Spin–orbit coupling, which is left out, narrows the band gap by 0.08 eV, and may move the onsets by as much."]}, "run_times": {"this_property": ["HSE06 single point with band energies (18 atoms, 32 k-points, bands at 1 k-point): 1.7 min on 16 vCPUs (AMD EPYC).", "r²SCAN+rVV10 single point with independent-particle optics (18 atoms, 48 k-points, 187 bands, k·p interpolation between the k-points): 95 s on 4 vCPUs (Intel Xeon).", "r²SCAN+rVV10 single point with independent-particle optics (18 atoms, 48 k-points, 1 k-point for the optics, 59 empty bands): 86 s on 4 vCPUs (Intel Xeon).", "Together these used 39 vCPU-minutes."]}}